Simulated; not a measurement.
{"formula": "UZr2Se6", "space_group": "P-31m", "property": "one free layer's structure and bands, and the energy to peel it off the crystal", "method": {"name": "r²SCAN+rVV10, with HSE06 for the gap that is marked so", "program": "dft", "known_error": "Layers with moments or a Hubbard U are all but untested against measurement, and in our tests of r²SCAN+rVV10 on others its exfoliation energies lay within the wide scatter of measurements for three crystals and 35% under the one measurement for a fourth, the gaps of 11 monolayers were on average a fifth narrower than tunnelling spectra give on a substrate (which itself narrows them), and the ionisation energies of three dichalcogenides were within 0.15 eV of the usual values on a substrate, so that with the narrow gaps their affinities came out 0.4 to 0.6 eV too large, while wide-gap BN's ionisation energy was 1.5 eV too small. Those tests were all without HSE06."}, "notes": ["The gap is called direct or indirect in the zone of the layer's magnetic cell.", "Here k is in the reciprocal vectors of the layer's cell.", "The f electrons may fill other orbitals in each run in HSE06 or with spin–orbit coupling, which isn't checked, so those gaps are less sure.", "The layer's other figures leave out spin–orbit coupling.", "The free layer keeps the order of spins that it has within the crystal, and no other was tried.", "The crystal's spins or orbitals distort it. The bulk structure given here averages that out, but the layer keeps it, and its strain and contacts are counted from the distorted crystal.", "The shortest contact between the crystal's layers is Se–Se.", "The layer was relaxed with about 14 Å of vacuum between its images, keeping its symmetry, and wasn't tested for distortions or unstable vibrations. Its cell is converged to about 0.3% by its stress, with any steps made between relaxations in fixed cells.", "The space group and the ground state are the bulk crystal's, as are the sizes of the errors in the later notes, though their warnings about the method hold for the layer too.", "The remaining notes are on the crystal's structure and ground state.", "A partly filled 5f shell has several states in r²SCAN, and a calculation can end in one that is up to 0.1 eV per atom above the lowest, with another gap and another ranking of the magnetic orders.", "The ground state's moments on uranium are the spins alone, without the orbital moments that spin–orbit coupling brings. The real moments on uranium, and their order, may be quite different, or they may vanish.", "r²SCAN puts the filled 5f levels of uranium too high and the empty ones too low, so the real gap may be much wider than r²SCAN's.", "r²SCAN+rVV10 can choose the wrong magnetic order, or give one to a crystal that really has none."], "caution": "Some of these results are doubtful; see the notes after them.", "values": {"exfoliation_energy_meV_per_Å2": 17.8, "exfoliation_energy_meV_per_atom": 79, "layer_band_gap_eV": 0.34, "layer_gap_is_direct": false, "layer_least_direct_gap_eV": 0.53, "layer_valence_top_at": "Γ", "layer_conduction_bottom_at": "a point near k = (0.37, 0.39)", "layer_band_gap_hse06_eV": 1.8, "layer_band_gap_with_spin_orbit_eV": 0.3, "layer_ionisation_energy_eV": 5.43, "layer_electron_affinity_eV": 5.1, "layer_magnetic_order": "antiferromagnetic", "layer_thickness_between_outermost_nuclei_Å": 3.1, "layer_strain_when_freed_percent": 0.0, "layer_spacing_in_the_crystal_Å": 6.16, "shortest_contact_between_layers_Å": 3.71}, "structure": {"free_layer": {"layer_group_in_its_standard_setting": "c2/m11", "cell": {"a": 6.806, "b": 11.746, "gamma": 90.36}, "columns": ["element", "x", "y", "height_Å", "moment_within_its_sphere_μB"], "atoms": [["U", 0.0, 0.0, 0.0, 1.9], ["U", 0.5, 0.5, 0.0, -1.9], ["Zr", 0.0043, 0.6657, 0.0, -0.02], ["Zr", 0.4957, 0.8343, 0.0, 0.02], ["Zr", 0.5043, 0.1657, 0.0, 0.02], ["Zr", 0.9957, 0.3343, 0.0, -0.02], ["Se", 0.1739, 0.8266, -1.551, -0.03], ["Se", 0.6739, 0.3266, -1.551, 0.03], ["Se", 0.1534, 0.5003, -1.546, 0.03], ["Se", 0.6534, 0.0003, -1.546, -0.03], ["Se", 0.173, 0.1729, -1.525, -0.04], ["Se", 0.673, 0.673, -1.525, 0.04], ["Se", 0.327, 0.3271, 1.525, 0.04], ["Se", 0.827, 0.827, 1.525, -0.04], ["Se", 0.3466, 0.9997, 1.546, -0.03], ["Se", 0.8466, 0.4996, 1.546, 0.03], ["Se", 0.3261, 0.6734, 1.551, 0.03], ["Se", 0.8261, 0.1734, 1.551, -0.03]], "relaxed_in": "r²SCAN+rVV10"}, "bulk_crystal": {"cell": {"a": 6.794, "c": 6.157}, "sites": [["U", "1a", 0, 0, 0], ["Zr", "2c", "1/3", "2/3", 0], ["Se", "6k", 0.3464, 0, 0.2503]], "relaxed_in": "r²SCAN+rVV10", "starting_structure": "a calculated one from the Alexandria database"}}, "ground_state": {"method": "r²SCAN+rVV10", "program": "dft", "energy_above_hull_meV_per_atom": 35, "magnetic_order": "antiferromagnetic"}, "notes_on_the_results": {"notes": ["Where the edges lie is less sure than the gap, since other valleys may come close.", "In HSE06, by the DFT code, at the same positions and without spin–orbit coupling, the layer's gap is 1.80 eV. The crystal's gap in HSE06 is 1.72 eV.", "In the DFT code's r²SCAN+rVV10, the layer's gap is 0.30 eV with spin–orbit coupling and 0.34 eV without. The gaps alone don't show whether it has inverted the bands. The edges weren't searched for, so the gap with it may be narrower. The run with the coupling was started with the spins along the layer's normal.", "The cell given is the layer's magnetic one, with 2 times the area of its chemical cell.", "The layer keeps about the crystal's gap, which suggests that its f electrons fill the same orbitals. If they don't, the exfoliation energy may be far off.", "The remaining notes are on the crystal's structure and ground state.", "A distortion to a lower symmetry strains the crystal by up to 0.4% and shifts atoms by up to 0.03 Å, which is averaged out in the structure that is given.", "The ground state's band edges weren't searched for again with spin–orbit coupling, so its gap with that may be too wide."]}, "run_times": {"this_property": ["r²SCAN+rVV10 single point, 10 runs (18 atoms, spin-polarised): from 25 s (15 k-points, cell with vacuum) to 61 s (90 k-points) on 16 vCPUs, summing to 7.4 min.", "r²SCAN+rVV10 relaxation in a fixed cell, 4 runs (18 atoms, 15 k-points, spin-polarised, cell with vacuum, 4 steps): 39 to 96 s each on 16 vCPUs, summing to 4.3 min.", "r²SCAN+rVV10 single point with band energies, 7 runs (18 atoms, spin-polarised, cell with vacuum): from 34 s (12 k-points, bands at 16 k-points) to 5.1 min (15 k-points, bands at 126 k-points) on 16 vCPUs, summing to 22 min.", "HSE06 single point with band energies, 2 runs (18 atoms, 4 k-points, bands at 4 k-points, spin-polarised, cell with vacuum): 38 to 50 min each on 32 vCPUs.", "HSE06 single point with band energies, 2 runs (18 atoms, 18 k-points, bands at 10 k-points, spin-polarised): 34 min to 3.1 h each on 16 vCPUs.", "PBEsol+U single point, with its SCF unconverged, 3 runs (18 atoms, spin-polarised): from 46 s (9 k-points) to 4.4 min (4 k-points, cell with vacuum) on 4 vCPUs (AMD EPYC), summing to 8.0 min.", "PBEsol+U single point (18 atoms, 4 k-points, spin-polarised, cell with vacuum): 2.9 min on 16 vCPUs (Intel Xeon).", "PBEsol+U single point, 3 runs (18 atoms, spin-polarised): from 10 s to 5.2 min (both of those: 9 k-points) on 4 vCPUs, summing to 6.3 min.", "PBEsol+U search for the lowest filling of the orbitals, 2 runs (18 atoms, spin-polarised, light settings): 3.8 min (9 k-points) and 9.8 min (4 k-points, cell with vacuum) on 4 vCPUs (AMD EPYC).", "r²SCAN+rVV10+SOC single point with band energies (18 atoms, 12 k-points, bands at 16 k-points, cell with vacuum): 3.2 min on 16 vCPUs (Intel Xeon).", "Together these used 118 vCPU-hours."]}}